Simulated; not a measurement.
{"formula": "GdAuAs2", "space_group": "Pnma", "property": "Bader charges", "method": {"name": "r²SCAN, with Bader's analysis of the density", "program": "our DFT code", "known_error": "In our tests on over 100 crystals, our DFT code's and VASP's mean charges of an element differed by 0.01 e in the median, and by about 0.3 e at most, in perchlorates, where our DFT code's match a calculation with all the electrons."}, "notes": ["Sites are numbered by element in the order of the structure's list, and are given only where an element's atoms differ by 0.05 e or more.", "A Bader charge is not an oxidation state: in a salt it's usually smaller, and in an alloy it also counts how the atoms share the space.", "Our own script averages the atoms' charges, and gives any maximum of the density on a bond between two like atoms of a non-metal or metalloid to those atoms.", "Electrons between the atoms, as in an electride, count as an atom's unless the density has a maximum there.", "The values leave out spin–orbit coupling.", "The remaining notes are on the crystal's structure and ground state.", "r²SCAN can choose the wrong magnetic order in a metal."], "structure": {"cell": {"a": 20.708, "b": 3.992, "c": 4.069}, "sites": [["Gd", "4c", 0.116, 0.25, 0.2266], ["Au", "4c", 0.2435, 0.25, 0.6637], ["As", "4c", 0.0023, 0.25, 0.6995], ["As", "4c", 0.3443, 0.25, 0.2348]], "relaxed_in": "r²SCAN", "starting_structure": "a calculated one from the Materials Project"}, "values": {"mean_charges_e": {"Gd": 1.67, "Au": -0.29, "As": -0.69}, "charges_of_unlike_sites_e": {"As1": -0.58, "As2": -0.79}, "mean_basin_volumes_Å3": {"Gd": 17.1, "Au": 19.9, "As": 23.5}}, "ground_state": {"method": "r²SCAN", "program": "our DFT code", "energy_above_hull_meV_per_atom": 68, "magnetic_order": "antiferromagnetic"}, "notes_on_the_results": {"notes": ["The remaining notes are on the crystal's structure and ground state.", "The crystal's relaxation began in space group Cmce with 16 atoms in the primitive cell, and didn't keep that symmetry."]}, "run_times": {"this_property": ["Our DFT code, r²SCAN single point with Bader charges (32 atoms, 144 k-points, spin-polarised): 8.8 min on 16 vCPUs (AMD EPYC)."]}}